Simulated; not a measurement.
{"step": "SiF2N(CH3)2* → N(CH3)2* + SiF2*", "face": "PtSi(011)", "about": "Part of a network of reactions for the thermal atomic layer deposition of PtSi on itself. The slab was cut from the crystal at rev-vdW-DF2's lattice (a = 5.657, b = 3.626, c = 5.967 Å), and is 8.2 Å thick, with its lowest 50% of atoms held and Si outermost. In rev-vdW-DF2 it had the lowest surface energy of 37 endings of 9 low-index faces that aren't polar, each in its smallest cell, at chemical potentials midway between those of the film's equilibria with its two neighbouring solids. In rev-vdW-DF2's tests of this slab with Cl, CO and an adatom, a finer k-mesh than the energies' moved an energy of adsorption by up to 0.02 eV (1.4%), and more held layers by 0.11 eV (9.7%), where the percentages are of those energies' mean size.", "method": "Plane-wave PAW DFT in our DFT code. rev-vdW-DF2 made the structures and vibrations, from starts that learned potentials proposed, and r²SCAN+rVV10, optB88-vdW and RPBE are single points on those structures. optB88-vdW is close kin to rev-vdW-DF2, so their agreement shows little, and RPBE has no dispersion, so it binds large fragments too weakly. A star marks what is adsorbed. Each fragment is alone in its cell on a clean face, where a film that grows is crowded and rough. Energies are electronic, with no zero-point energy unless they say so. The slab is Pt48Si48, with its lowest 48 atoms held, in a cell of 1.58 nm² by 25 Å, with a dipole correction. Its k-mesh is 2×2 shifted for structures and 2×2 shifted for energies, which are extrapolated from a Gaussian smearing of 0.2 eV. Each energy had a search for lower electronic states. rev-vdW-DF2's also tested for a magnet, and the other methods have spin only where it found one. Wavenumbers are with the slab held still, so by the reduced mass the stretch of a bond to one of its atoms is too low, by up to about half where that atom is much the lighter. Reactants and products are each at their lowest found, and apart, from runs that aren't among those timed here. Atoms count as bonded within 1.22 times the sum of their covalent radii plus 0.1 Å, and hollows of different stacking aren't told apart.", "search": "The learned potential PET-MAD began 18 scans and 40 guesses with the bonds half made, and refined the lowest, which it also tried at 24 other places. Another learned potential climbed from 32 copies of the lowest tops. DFT tried 4 of the lowest paths, and a lower one may exist. Moves between sites and conformers are taken to be faster than the step. One calculator jumped between all these structures, which is the likely cause of any warning on its trajectory's energy.", "known_errors": ["Against 15 barriers of small molecules on Ru, Rh, Ir and NiAl, derived from measurements (three are those of functionals that match molecular beams, one of them RPBE), the mean absolute error was 0.41 eV (46% of the mean size) in rev-vdW-DF2, 0.50 (55%) in r²SCAN+rVV10, 0.35 (39%) in optB88-vdW and 0.16 (18%) in RPBE. On average rev-vdW-DF2 put the 7 from the gas 0.56 eV (77%) too low, the 5 splittings on the surface 0.29 eV (31%) too low and the 3 recombinations 0.28 eV (22%) too high. In rev-vdW-DF2, 29 differences between them of over 0.2 eV (0.87 on average) were 58% off, and 86% had the right sign. So rev-vdW-DF2 missed our pass mark (0.2 eV and 25%, with differences under 50% off and 85% right in sign). RPBE met it. Trends between faces are barely tested. No measured case had a halogen, a precursor or a large ligand, or was on Mo or a silicide.", "A random 162 steps were searched again on PET-MAD alone, about three times as hard and from another seed. In rev-vdW-DF2 its top was over 0.1 eV lower (about 14% of a typical barrier) in 24, and that much higher in 11. Only 10 of the lower ones were converged saddles that lead to the products, and those were at most 0.5 eV lower.", "As a test of the program alone, VASP made r²SCAN+rVV10 single points on the same structures for 1099 steps of smaller fragments without spin. Its barriers differed from our DFT code's by a mean 0.004 eV (0.6% of their mean size), and by at most 0.03."], "outcome": "The top is a saddle that was converged on DFT's forces, with a negative curvature along its mode. DFT relaxations from its two sides gave the structures before and after it. Those could stop at 0.05 eV/Å, so either may be a shelf and no true minimum.", "top_above_the_reactants_eV": {"rev-vdW-DF2": 0.66, "r²SCAN+rVV10": 0.76, "optB88-vdW": 0.66, "RPBE": 0.66, "range": "0.10 eV, 15% of their mean size (0.10 eV without RPBE)"}, "reaction_energy_eV": {"rev-vdW-DF2": 0.23, "r²SCAN+rVV10": 0.31, "optB88-vdW": 0.22, "RPBE": -0.04, "range": "0.35 eV, 175% of their mean size (0.09 eV without RPBE)", "signs": "differ, but only by RPBE's"}, "rates": {"about": "By transition-state theory, at kT/h over the highest in free energy of the top and the two sides, with no tunnelling, diffusion or count of equivalent paths. Where two fragments meet, a constant is per site, and is to be multiplied by both coverages. The adsorbate's atoms vibrate harmonically on a rigid slab, with imaginary modes and those under 50 cm⁻¹ raised to that, which understates the entropy of what is loosely bound.", "°C": [200, 300, 400], "forward": {"rev-vdW-DF2_zero_point_change_to_the_top_eV": -0.06, "rev-vdW-DF2_prefactor_over_the_top_at_300_°C_per_s": "1.4e+13", "log10_rate_constant_per_s": {"rev-vdW-DF2": [6.7, 7.9, 8.7], "r²SCAN+rVV10": [5.6, 6.9, 7.9], "optB88-vdW": [6.7, 7.9, 8.7], "RPBE": [6.7, 7.8, 8.7], "range": [1.1, 1.0, 0.8], "range_without_RPBE": [1.1, 1.0, 0.8]}}, "backward": {"rev-vdW-DF2_zero_point_change_to_the_top_eV": 0.01, "rev-vdW-DF2_prefactor_over_the_top_at_300_°C_per_s": "3.8e+11", "log10_rate_constant_per_s": {"rev-vdW-DF2": [7.0, 7.8, 8.3], "r²SCAN+rVV10": [6.6, 7.5, 8.1], "optB88-vdW": [6.8, 7.7, 8.2], "RPBE": [4.0, 5.3, 6.2], "range": [3.0, 2.5, 2.1], "range_without_RPBE": [0.4, 0.3, 0.2]}}}, "in_rev-vdW-DF2": {"apart": {"SiF2N(CH3)2*": "N to 1 Si; Si to 1 Pt and 1 Si", "N(CH3)2*": "N to 1 Si", "SiF2*": "Si to 2 Pt and 1 Si"}, "along_the_path": {"before": {"eV_against_the_top_on_the_structures_mesh": -0.4, "parting_N5–Si10_Å": 1.95, "bonded": "N to 1 Si; Si to 2 Pt"}, "top": {"eV_against_the_top_on_the_structures_mesh": 0.0, "parting_N5–Si10_Å": 2.68, "bonded": "N to 1 Si; Si to 2 Pt"}, "after": {"eV_against_the_top_on_the_structures_mesh": -0.2, "parting_N5–Si10_Å": 3.52, "bonded": "N to 1 Si; Si to 2 Pt"}}, "at_the_top": {"bonds_to_the_slab_Å": {"N5–Si(s)": [1.77], "Si10–Pt(s)": [2.43, 2.47]}, "own_bonds_Å": {"C1–N5": 1.47, "N5–C6": 1.47, "Si10–F11": 1.61, "Si10–F12": 1.61}, "bader_charge_e": -0.2, "bader_charges_e": {"C1": 0.31, "N5": -1.4, "C6": 0.32, "Si10": 2.17, "F11": -0.86, "F12": -0.86}, "work_function_eV": {"clean": 5.07, "with_it": 4.79}, "d_band_centre_of_the_bonded_atoms_when_clean_eV": -3.4, "largest_move_of_a_slab_atom_Å": 0.19, "wavenumbers_cm-1": "128i 53 88 99 124 143 173 179 192 218 234 282 289 337 371 537 801 836 912 1029 1072 1117 1121 1222 1388 1412 1417 1429 1433 1452 2883 2905 2970 2980 2997 3028", "structure_Å": "C1 0.00 0.00 2.59; H2 1.07 -0.05 2.85; H3 -0.27 -0.94 2.09; H4 -0.59 0.08 3.52; N5 -0.29 1.16 1.73; C6 0.00 2.42 2.42; H7 -0.55 2.44 3.37; H8 1.08 2.52 2.63; H9 -0.32 3.27 1.81; Si10 -2.88 0.91 1.09; F11 -2.82 2.24 2.01; F12 -3.43 -0.15 2.16; Si(s) 0.08 1.02 0.00; Pt(s) -3.98 1.76 -0.95; Pt(s) -1.91 -0.22 -0.84"}}, "run_times": ["a search for a fragment's poses with the learned potential PET-MAD (108 atoms): 738 s on 16 vCPUs (AMD EPYC).", "a search for a step's saddles with the learned potential PET-MAD (108 atoms): 1,342 s on 16 vCPUs (Intel Xeon).", "rev-vdW-DF2 search for a saddle and its ends in our DFT code, with the learned potential PET-MAD choosing the steps, 2 runs (108 atoms): 520 to 957 s each on 16 vCPUs (AMD EPYC).", "rev-vdW-DF2 relaxation of a slab in our DFT code (96 atoms): 43 s on 16 vCPUs (AMD EPYC).", "rev-vdW-DF2 single point on a slab in our DFT code, with a search for lower electronic states, 3 runs (96 to 108 atoms): 25 to 602 s each on 16 vCPUs (AMD EPYC, Intel Xeon).", "r²SCAN+rVV10 single point on a slab in our DFT code, with a search for lower electronic states, 2 runs (96 to 108 atoms): 137 to 153 s each on 16 vCPUs (AMD EPYC).", "optB88-vdW single point on a slab in our DFT code, with a search for lower electronic states, 2 runs (96 to 108 atoms): 42 to 68 s each on 16 vCPUs (AMD EPYC, Intel Xeon).", "RPBE single point on a slab in our DFT code, with a search for lower electronic states, 2 runs (96 to 108 atoms): 25 to 38 s each on 16 vCPUs (AMD EPYC).", "searches for saddles and their ends with a learned potential, and not DFT (108 atoms): 19 s on one shared H100.", "rev-vdW-DF2 force constants of an adsorbate by finite differences in our DFT code, 2 runs (108 atoms): 666 to 2,107 s each on 16 vCPUs (AMD EPYC, Intel Xeon)."]}